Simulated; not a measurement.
{"title": "A matched pair for the selective deposition of TaN: Ta(NtBu)(NMe₂)₃, with BuSH as the inhibitor, on Cu(111) and on SiOCH", "precursor": "Ta(NtBu)(NMe₂)₃ [(tert-butylimido)tris(dimethylamido)tantalum]", "inhibitor": "BuSH [butanethiol]", "co-reactant": "NH₃ [ammonia]", "series": ["Selective deposition: each precursor, after BuSH [butanethiol], on two surfaces. The first is bare Cu(111), and the second is methylated amorphous SiO₂ (a model of SiOCH), with 2.8 Si–CH₃ and 1.4 OH per nm²"], "method": "Plane-wave PAW DFT, on periodic slabs. Learned potentials quenched any glass and proposed the poses and paths, and r²SCAN+rVV10 refined the lowest, so it gives the structures, bond lengths and charges. The other functionals' energies are single points on those structures, with hybrids only where the slab has a gap. A lower pose or path may exist, and only a few sorts of first reaction were searched. On a layer those were up to three sorts at what is left of the surface, and one attack on the inhibitor.", "known_errors": "Such calculations failed our test of whether they predict a measured selectivity. A kinetic rule, which we fixed beforehand, turned their energies into a call of growth on one surface, on the other, or with no selectivity. It was right for 22 of 50 published cases (44%), where always saying “no selectivity” is right for 25. Of the 25 selective cases it got 6 and had 3 backwards, and it called 9 of the other 25 selective. Where all the functionals agreed it was right for 19 of 38. On 24 further cases it got 11, as does that same guess. This tests the slabs, the energies and that rule together, and says nothing of any one energy's accuracy. The simpler comparisons of rates that are given here weren't tested themselves, and neither they nor the methods' agreement should be read as a forecast of whether or where a film grows. Each surface is one small, ideal patch, which is taken to stay as it is. A rate is that of the most reactive site that was found, however scarce, so a face with few such sites can seem as reactive as one with many. Steps, grain boundaries, dirt, later reactions, the precursor's decomposition in the gas and the growth of nuclei are left out, so a ratio of first steps' rates isn't a film's selectivity. This method's transition states missed our check against measurements: r²SCAN+rVV10 put 18 of 19, mostly of small molecules on silicon and metals, lower against the gas than experiments do, and was off by 0.38 eV on average (76% of their mean size, or 3.7 decades in a rate at 250 °C), and rev-vdW-DF2 by 0.30 eV (59%). A second check judged r²SCAN+rVV10's mean errors by pass marks that we fixed beforehand. Its measurements are mostly of small molecules, and its desorptions mostly of weakly bound ones, near 200 K. The 55 free-energy barriers to desorption from metals were 22% off, mostly too high, which passes, but is no better than guessing one value for all (rev-vdW-DF2 was 30% off, mostly too low, and misses). Without Au and Ag r²SCAN+rVV10's error is 32%, which would miss. The 31 on bare oxides and graphite were 18% off, which passes (rev-vdW-DF2 was 29% off, and misses). The 20 prefactors of desorption were 1.5 decades off, mostly too high, which only just passes, but is no better than guessing one value for all. The 16 free-energy barriers to a first reaction on metals were 26% off, mostly too low, which misses (rev-vdW-DF2 was 26% off, mostly too low, and misses). The 14 free-energy barriers to a layer's decomposition on metals were 51% off, mostly too high, which misses, and is no better than guessing one value for all (rev-vdW-DF2 was 50% off, and misses). The worst was four times too high, in a perfect layer that left its fragments no free site, and 3 more layers gave no value. The 10 chances that a precursor reacts at a collision were 4.2 decades off, too high in 8, which misses, and is no better than guessing one value for all (rev-vdW-DF2 was 4.0 decades off, too high in 8, and misses). About half of those references are our estimates from the dose that saturates a face, whereas the calculation is for its best site. The 12 chances that H₂ or CH₄ reacts at a collision with a metal were 1.6 decades off, too high in 12, which passes (rev-vdW-DF2 was 1.0 decades off, too high in 10, and passes). The 43 full layers' densities were 27% off, which misses. On metals the outcome was right for 42 of 43 molecules that react on heating, and 18 of 27 that leave whole, which misses. Another 5 of its slowest cases hadn't ended. No rate was checked for a precursor of Mo, Ru or Hf, on a native oxide, or for any precursor on a layer. The SiOCH slab may not be in its lowest form. ", "definitions": "Energies are electronic ones, in eV, with no zero-point term. A binding energy, a top and a reaction energy count from the surface and the molecule apart, and are negative where they lie lower. A reaction's top is its highest saddle, or what stands in for one, and its products may lie higher still. Its barrier is that top above the whole molecule's bound state, as it's given. No barrier was searched between that state and the gas or a path's start, so the desorption barrier is taken as the binding's size. A reaction's values are those of the site where its path was followed, and its product may lie lower at another. A table of the fastest reaction's rates takes each method's own fastest at each temperature. But on a layer each reaction's way in from the gas was followed too, and gives the top where it's the harder step. A layer's loss counts from the intact layer, with any co-reactant apart. It's that of one of the better-held molecules, so a weaker one may go sooner, and the last ones later. A method that has no value for it is given r²SCAN+rVV10's in the fates. Those and the uptakes are a freshly dosed layer's, before any co-reactant. A star marks what is bound to the surface, and ·H a molecule or ligand that has taken up a hydrogen.", "rates": {"about": "Rates are by transition-state theory, from each named method's energies on r²SCAN+rVV10's structures, with a value for each temperature. The spread is the range of the methods' logarithms. rev-vdW-DF2 and optB88-vdW are close kin, so their agreement shows little. Gases are ideal, with their translation, rigid rotation, symmetry number and spin. Calculated vibrations are r²SCAN+rVV10's harmonic ones, of the whole molecule and of the surface's light atoms that it engages. A small imaginary one counts as real, and any under 50 cm⁻¹ is raised to that. Estimated vibrations come from a rule of ours, which turns a gas's rigid motions into soft vibrations and is fitted to calculated ones, so their prefactors are only typical ones. On 919 calculated states, most of them outside that fit, it misses the free energy's thermal part by 12% on average (about 13-fold in a rate at 280 °C), and by far more with bulky ligands, so it's shifted to match a like calculated state where there is one. For a bulky precursor that is bonded or reacting on an insulator's layer, that shift instead comes from fits of ours to how tightly its structure is held, made on about 4,000 calculated states. With each face left out in turn, they miss those states' thermal part by 5% on average (about threefold in a rate at 250 °C). They're less sure in the most crowded states, and at a top that is no saddle. On a conductor's layer the same fits are used, and are less sure, since they were made on insulators. They're corrected there by half of their mean miss on the clean face, for that precursor or else for others. Every site is taken to cover 0.2 nm², to match the calculated one, to ignore its neighbours and to trap each molecule that strikes it while it's empty. Desorption follows from that by detailed balance. “At once” marks a constant over kT/h, about 10¹³ s⁻¹, where this theory fails and no spread is given. A reaction's rate is how fast an unreacted site is converted for good, if that were its only reaction. A product can fall back until its by-product leaves, or until a further step uses it up, which is assumed to take a second. Only the time that a site spends unreacted is counted, so a rate can exceed that step's. A reaction with no barrier, whose product lies below the bound molecule, is taken straight from the gas, with no wait as that molecule, so its rate is an upper limit. A layer's group that leaves as a molecule counts as lost only once it's in the gas. An H atom that splits off an arriving molecule on a metal is assumed not to return. The rate includes the wait for a molecule, so it can't exceed the collisions, and methods that all reach that limit may still differ on the barrier. Tunnelling, other conformers and a weakly bound molecule's free gliding are left out, so the spread isn't the whole error. These are single steps on an ideal face, and not rates of growth.", "celsius": [150, 250, 350], "pressures_Pa": {"precursor": 10, "inhibitor": 100, "co-reactant": 100}}, "surfaces": {"Cu(111)": {"is": "bare Cu(111)", "work_function_eV": {"r²SCAN+rVV10": 4.94}}, "SiOCH": {"is": "methylated amorphous SiO₂ (a model of SiOCH), with 2.8 Si–CH₃ and 1.4 OH per nm²", "note": "This is one patch of 1.5 nm² of one glass, whose sites differ from each other and from other patches'. It has strained small rings, and hollows about 5 Å deep. Its methyls are all on top, where a real low-k film also has them inside, and often pores.", "slab's_band_edges_from_the_vacuum_eV": {"r²SCAN+rVV10": {"highest_filled": -7.73, "lowest_empty": -1.43}, "HSE06-D3(BJ)": {"highest_filled": -8.57, "lowest_empty": -1.24}}}}, "precursor_on_the_clean_surfaces": {"Cu(111)": {"cell": "1.48 nm², 108 atoms before the gas, 3×3 k-points and 510 eV", "whole_molecule": {"held_by": "2 bonds between its N and the face's Cu and 4 bonds between its Ta and the face's Cu", "shortest_distances_Å": {"its N to the face's Cu": 2.03, "its Ta to the face's Cu": 2.85}, "its_most_stretched_bond": "Ta–N, by 12%", "bader_charge_of_the_bound_molecule_e": 0.03, "binding_energy_eV": {"r²SCAN+rVV10": -2.03, "rev-vdW-DF2": -1.4, "optB88-vdW": -1.61, "spread": "0.63 eV (31%)"}, "vibrations": "calculated", "desorption": {"log10_prefactor_per_second_at_250_C": 22.7, "log10_rate_constant_per_second": {"r²SCAN+rVV10": [-0.5, 4.0, 7.0], "rev-vdW-DF2": [6.9, 10.0, 12.0], "optB88-vdW": [4.4, 7.9, 10.3], "spread": [7.4, 6.0, 5.0]}}}, "fastest_reaction_by_r²SCAN+rVV10_at_250_C": {"equation": "Ta(NtBu)(NMe₂)₃ → C₁₀H₂₆N₄Ta* + H*, by C–H scission", "doubts": ["Some of these results are doubtful; see the notes after them."], "sort": "scission of one of its C–H bonds", "lengths_at_its_top_Å": {"C–H, parting": 1.56}, "bader_charge_of_the_gas's_atoms_at_its_end_e": -0.35, "reaction_energy_eV": {"r²SCAN+rVV10": -1.63, "rev-vdW-DF2": -0.84, "optB88-vdW": -0.92, "spread": "0.79 eV (48%)"}, "vibrations": "calculated", "log10_prefactor_per_second_at_250_C": 14.1, "notes_on_the_results": {"doubts": ["By r²SCAN+rVV10 at 250 °C its H could return within a second, so its rate holds only if that H is carried off.", "Its reaction energy is that of a lower form of the product, to which no way was calculated."]}}, "other_reactions": [{"equation": "Ta(NtBu)(NMe₂)₃ → Ta(NtBu)(NMe₂)₂* + NMe₂*", "doubts": ["Some of these results are doubtful; see the notes after them."], "r²SCAN+rVV10": {"reaction_energy_eV": -1.89}, "notes_on_the_results": {"doubts": ["At 250 °C its product mostly falls back.", "Its reaction energy is that of a lower form of the product, to which no way was calculated."]}}]}, "SiOCH": {"cell": "1.45 nm², 109 atoms before the gas, 1×1 k-points and 540 eV", "whole_molecule": {"held_by": "1 bond between its Ta and the face's O and 1 bond between its N and the face's Si", "shortest_distances_Å": {"its Ta to the face's O": 2.17, "its N to the face's Si": 1.96}, "its_most_stretched_bond": "Ta–N, by 15%", "bader_charge_of_the_bound_molecule_e": 0.03, "binding_energy_eV": {"r²SCAN+rVV10": -1.1, "rev-vdW-DF2": -0.9, "optB88-vdW": -1.28, "HSE06-D3(BJ)": -1.15, "ωB97M-V": -1.24, "spread": "0.38 eV (35%)"}, "vibrations": "calculated", "desorption": {"log10_prefactor_per_second_at_250_C": 22.0, "log10_rate_constant_per_second": {"r²SCAN+rVV10": [10.7, 12.9, "at once"], "rev-vdW-DF2": ["at once", "at once", "at once"], "optB88-vdW": [8.5, 11.1, 12.9], "HSE06-D3(BJ)": [10.1, 12.4, "at once"], "ωB97M-V": [9.0, 11.5, "at once"]}}}, "fastest_reaction_by_r²SCAN+rVV10_at_250_C": {"equation": "O–H* + Ta(NtBu)(NMe₂)₃ → O–Ta(NtBu)(NMe₂)₂* + HNMe₂", "doubts": ["Some of these results are doubtful; see the notes after them."], "sort": "exchange of its NMe₂ with the face's O–H", "reaction_energy_with_the_by_product_in_the_gas_eV": {"r²SCAN+rVV10": -1.44, "rev-vdW-DF2": -1.36, "optB88-vdW": -1.66, "HSE06-D3(BJ)": -1.66, "ωB97M-V": -1.55, "spread": "0.30 eV (21%)"}, "desorption_barrier_of_the_by_product_eV": {"r²SCAN+rVV10": 0.68, "rev-vdW-DF2": 0.57, "optB88-vdW": 0.71, "HSE06-D3(BJ)": 0.55, "ωB97M-V": 0.7, "spread": "0.16 eV (24%)"}, "vibrations": "calculated", "notes_on_the_results": {"doubts": ["No barrier was found on the path to its product, so its rate is an upper limit."]}}, "other_reactions": [{"equation": "O–H* + Ta(NtBu)(NMe₂)₃ → O–Ta(NHtBu)(NMe₂)₃*", "r²SCAN+rVV10": {"reaction_energy_eV": -2.04}, "notes_on_the_results": {"doubts": ["At 250 °C its product mostly falls back."]}}]}}, "inhibitor_on_the_clean_surfaces": {"Cu(111)": {"cell": "0.88 nm², 64 atoms before the gas, 4×4 k-points and 510 eV", "whole_molecule": {"held_by": "1 bond between its S and the face's Cu", "shortest_distances_Å": {"its S to the face's Cu": 2.34}, "bader_charge_of_the_bound_molecule_e": 0.05, "binding_energy_eV": {"r²SCAN+rVV10": -1.14, "rev-vdW-DF2": -0.9, "optB88-vdW": -1.0, "spread": "0.24 eV (21%)"}, "vibrations": "calculated", "desorption": {"log10_prefactor_per_second_at_250_C": 17.3, "log10_rate_constant_per_second": {"r²SCAN+rVV10": [4.6, 7.0, 8.7], "rev-vdW-DF2": [7.4, 9.3, 10.6], "optB88-vdW": [6.3, 8.4, 9.9], "spread": [2.8, 2.3, 1.9]}}}, "fastest_reaction_by_r²SCAN+rVV10_at_250_C": {"equation": "BuSH → SBu* + H*, by S–H scission", "doubts": ["Some of these results are doubtful; see the notes after them."], "sort": "scission of its S–H bond", "lengths_at_its_top_Å": {"S–H, parting": 1.67}, "bader_charge_of_the_gas's_atoms_at_its_end_e": -0.68, "reaction_energy_eV": {"r²SCAN+rVV10": -1.89, "rev-vdW-DF2": -1.42, "optB88-vdW": -1.44, "spread": "0.47 eV (25%)"}, "vibrations": "calculated", "log10_prefactor_per_second_at_250_C": 13.1, "notes_on_the_results": {"doubts": ["Its reaction energy is that of a lower form of the product, to which no way was calculated."]}}, "other_reactions": [{"equation": "BuSH → SH* + C₄H₉*", "doubts": ["Some of these results are doubtful; see the notes after them."], "r²SCAN+rVV10": {"reaction_energy_eV": -1.34}, "notes_on_the_results": {"doubts": ["At 250 °C its product mostly falls back.", "Its reaction energy is that of a lower form of the product, to which no way was calculated."]}}]}, "SiOCH": {"cell": "1.45 nm², 109 atoms before the gas, 1×1 k-points and 540 eV", "whole_molecule": {"held_by": "1 hydrogen bond between its S and the face's H and 1 hydrogen bond between its H and the face's O", "shortest_distances_Å": {"its S to the face's H": 2.22, "its H to the face's O": 2.27}, "bader_charge_of_the_bound_molecule_e": 0.06, "binding_energy_eV": {"r²SCAN+rVV10": -0.76, "rev-vdW-DF2": -0.75, "optB88-vdW": -0.96, "HSE06-D3(BJ)": -0.87, "ωB97M-V": -0.77, "spread": "0.21 eV (28%)"}, "vibrations": "calculated", "desorption": {"log10_prefactor_per_second_at_250_C": 16.9, "log10_rate_constant_per_second": {"r²SCAN+rVV10": [9.3, 10.8, 11.7], "rev-vdW-DF2": [9.4, 10.8, 11.8], "optB88-vdW": [6.8, 8.8, 10.1], "HSE06-D3(BJ)": [7.9, 9.6, 10.8], "ωB97M-V": [9.1, 10.6, 11.6], "spread": [2.6, 2.0, 1.7]}}}, "fastest_reaction_by_r²SCAN+rVV10_at_250_C": {"equation": "OH* + BuSH → SBu* + H₂O", "sort": "condensation of its S–H with the face's O–H group", "lengths_at_its_top_Å": {"S–H, parting": 1.76, "Si–O, parting": 1.8, "H–O, forming": 1.11, "Si–S, forming": 2.4}, "reaction_energy_with_the_by_product_in_the_gas_eV": {"r²SCAN+rVV10": 0.29, "rev-vdW-DF2": 0.25, "optB88-vdW": 0.14, "HSE06-D3(BJ)": 0.13, "ωB97M-V": 0.24, "spread": "0.16 eV (55%)"}, "desorption_barrier_of_the_by_product_eV": {"r²SCAN+rVV10": 0.32, "rev-vdW-DF2": 0.26, "optB88-vdW": 0.31, "HSE06-D3(BJ)": 0.26, "ωB97M-V": 0.28, "spread": "0.06 eV (19%)"}, "vibrations": "calculated and estimated", "log10_prefactor_per_second_at_250_C": 11.5}, "other_reactions": [{"equation": "BuSH → SBu* + H*, by S–H scission, opening one of the face's Si–O bonds", "r²SCAN+rVV10": {"reaction_energy_eV": -0.4}, "notes_on_the_results": {"doubts": ["At 250 °C its product mostly falls back."]}}]}}, "inhibitor_layers": {"Cu(111)": {"form": "a layer of C₄H₉S from BuSH, held by S–Cu bonds (BuSH → C₄H₉S* + ½ H₂)", "molecules_in_the_cell": 9, "molecules_per_nm2": 6.1, "height_Å": 7.9, "bonds_to_the_face": {"S–Cu": {"for_each_molecule": 3.0, "mean_Å": 2.31}}, "share_of_the_face_hidden_from_above": 0.97, "widest_opening_from_above_Å": 0.4, "widest_opening_with_one_missing_Å": 2.2, "energy_of_adding_the_first_eV": {"r²SCAN+rVV10": -1.59, "rev-vdW-DF2": -1.2, "optB88-vdW": -1.23, "spread": "0.39 eV (25%)"}, "loss_by_heat": {"equation": "C₄H₉S* → C₄H₉* + S*", "doubts": ["Some of these results are doubtful; see the notes after them."], "reaction_energy_eV": {"r²SCAN+rVV10": 1.39, "rev-vdW-DF2": 1.29, "optB88-vdW": 1.25, "spread": "0.14 eV (10%)"}, "vibrations": "calculated and estimated", "log10_rate_of_crossing_its_top_per_molecule_per_second": {"r²SCAN+rVV10": [-5.1, -1.6, 0.7], "rev-vdW-DF2": [-3.7, -0.5, 1.7], "optB88-vdW": [-3.4, -0.3, 1.9], "spread": [1.7, 1.3, 1.2]}, "notes_on_the_results": {"doubts": ["By r²SCAN+rVV10 at 250 °C its product mostly falls back, so its rate of crossing is an upper limit on its decomposing by this path.", "In C₄H₉S* → C₄H₉* + S* nothing was followed to the gas. Its products lie where the path ended, which may be far above their lowest places. So the molecule may decompose nearly as fast as it crosses that top."]}}, "loss_by_NH₃": {"equation": "C₄H₉S* + NH₃ → BuSH + NH₂*", "doubts": ["Some of these results are doubtful; see the notes after them."], "note": "In r²SCAN+rVV10 its top is crossed far faster than this, and the rate is set by the escape of what leaves.", "reaction_energy_with_the_by_product_adsorbed_eV": {"r²SCAN+rVV10": 1.55, "rev-vdW-DF2": 1.51, "optB88-vdW": 1.47, "spread": "0.08 eV (5%)"}, "reaction_energy_with_the_by_product_in_the_gas_eV": {"r²SCAN+rVV10": 2.44, "rev-vdW-DF2": 2.21, "optB88-vdW": 2.37, "spread": "0.23 eV (9%)"}, "vibrations": "calculated", "log10_rate_per_molecule_per_second": {"r²SCAN+rVV10": [-20.7, -15.4, -11.8], "rev-vdW-DF2": [-18.0, -13.3, -10.6], "optB88-vdW": [-19.9, -14.7, -11.3], "spread": [2.7, 2.1, 1.2]}, "notes_on_the_results": {"doubts": ["A stretch of its way has no located saddle, and a higher one may lie there.", "This is of NH₃'s binding. No bound state of the whole molecule was found."]}}}, "SiOCH": {"no_layer": "No layer was built, since by r²SCAN+rVV10 the whole molecule leaves within a second even at 100 °C, and no reaction that was found would leave a lasting product within an hour at 1 kPa and up to 400 °C."}}, "precursor_on_a_full_layer": {"Cu(111)": {"note": "These take the layer as given, though r²SCAN+rVV10 doesn't show it to stay at 350 °C.", "cell": "1.48 nm², with 234 atoms in the slab and its layer, 2×2 k-points and a cutoff of 510 eV", "whole_molecule": {"held_by": "no bond or hydrogen bond, going by distances", "shortest_distances_Å": {"its H to an inhibitor's H": 2.31}, "height_of_its_Ta_above_the_undisturbed_layer's_highest_heavy_atom_Å": 4.5, "bader_charge_of_the_bound_molecule_e": 0.01, "binding_energy_eV": {"r²SCAN+rVV10": -0.56, "rev-vdW-DF2": -0.52, "optB88-vdW": -0.82, "spread": "0.30 eV (54%)"}, "vibrations": "estimated", "desorption": {"log10_rate_constant_per_second": {"r²SCAN+rVV10": ["at once", "at once", "at once"], "rev-vdW-DF2": ["at once", "at once", "at once"], "optB88-vdW": [11.4, 13.0, "at once"]}}}}}, "precursor_on_a_layer_with_one_molecule_missing": {"Cu(111)": {"note": "These take the layer as given, though r²SCAN+rVV10 doesn't show it to stay at 350 °C.", "cell": "1.48 nm², with 220 atoms in the slab and its layer, 2×2 k-points and a cutoff of 510 eV", "whole_molecule": {"held_by": "no bond or hydrogen bond, going by distances", "shortest_distances_Å": {"its H to an inhibitor's H": 2.15}, "height_of_its_Ta_above_the_undisturbed_layer's_highest_heavy_atom_Å": 3.3, "bader_charge_of_the_bound_molecule_e": 0.01, "binding_energy_eV": {"r²SCAN+rVV10": -0.66, "rev-vdW-DF2": -0.59, "optB88-vdW": -0.94, "spread": "0.35 eV (53%)"}, "vibrations": "estimated", "desorption": {"log10_rate_constant_per_second": {"r²SCAN+rVV10": ["at once", "at once", "at once"], "rev-vdW-DF2": ["at once", "at once", "at once"], "optB88-vdW": [10.0, 11.9, 13.1]}}}, "fastest_reaction_by_r²SCAN+rVV10_at_250_C": {"equation": "[C₄H₉S]* + Ta(NtBu)(NMe₂)₃ → NMe₂* + [C₄H₉S]Ta(NtBu)(NMe₂)₂, where the inhibitor's group is in square brackets", "doubts": ["Its way in between the inhibitors wasn't followed all the way from the gas, and may have a higher point.", "Some of these results are doubtful; see the notes after them."], "sort": "an attack at the S that anchors the inhibitor, with a ligand going to the face's Cu", "lengths_at_its_top_Å": {"Ta–N, parting": 3.03, "Ta–S, forming": 2.66}, "vibrations": "estimated", "log10_prefactor_per_second_at_250_C": 12.3, "notes_on_the_results": {"doubts": ["Its saddle wasn't followed down to the reactants and the products.", "The surface without what leaves was built afresh from the undisturbed layer, which gave a lower form than the search's own. No path to that form was searched.", "The search drew one of the face's own Cu atoms 6.5 Å up, and the energies include that. No barrier to that was calculated.", "The search drew one of the face's own Cu atoms 7.2 Å up in the products, and the energies include that. No barrier to that was calculated.", "Other bonds changed too, or an inhibitor was pushed up, and the energies include that."]}}, "other_reactions": [{"equation": "Ta(NtBu)(NMe₂)₃ → Ta(NtBu)(NMe₂)₂* + NMe₂*", "doubts": ["Some of these results are doubtful; see the notes after them."], "notes_on_the_results": {"doubts": ["At 250 °C its product mostly falls back.", "Its saddle wasn't followed down to the reactants and the products.", "Its product is a neutral CuTaC₁₄H₃₆N₄S with no bond to the face or the layer, which could desorb. That wasn't calculated, so its rate isn't that of anything's staying, and leaves out any escape before that product falls back.", "The search moved inhibitors by up to 3.5 Å across the face, and the energies include that. No barrier to those moves was calculated, so the layer may block more than this shows.", "The search drew one of the face's own Cu atoms 7.2 Å up, and the energies include that. No barrier to that was calculated.", "The search drew one of the face's own Cu atoms 7.7 Å up in the products, and the energies include that. No barrier to that was calculated.", "Other bonds changed too, or an inhibitor was pushed up, and the energies include that."]}}, {"equation": "Ta(NtBu)(NMe₂)₃ → C₁₀H₂₆N₄Ta* + H*, by C–H scission", "doubts": ["Some of these results are doubtful; see the notes after them."], "notes_on_the_results": {"doubts": ["Its saddle wasn't followed down to the reactants and the products.", "Its product has a TaC₁₀H₂₆N₄ with no bond to the face or the layer. Whether that would stay wasn't calculated.", "The search drew one of the face's own Cu atoms 2.1 Å up, and the energies include that. No barrier to that was calculated.", "The search drew one of the face's own Cu atoms 2.0 Å up in the products, and the energies include that. No barrier to that was calculated.", "The single point of the reaction's top lies 0.06 eV below the run that made its structure, so the two are probably in different electronic states."]}}]}}, "comparison": {"about": "These are calculated steps on ideal slabs, and no forecast of whether or where a film grows, even where the methods agree. A rule that we built on such steps called 22 of 50 published cases of selective deposition rightly (44%), where always saying “no selectivity” gets 25. What follows comes from the same states as the rates above. The precursor's uptake is how often an empty site gains it for at least a second. Where the bound molecule stays that long, every collision is assumed to count, less any that a calculated saddle before that state turns back. Otherwise it's the collisions times the chance of its likeliest reaction that leaves its central atom there. It has a range where a product can fall back or carry that atom off, or where the whole molecule, if it ignored its neighbours, would fill most sites but leaves within a second, as the further step that uses that state up takes a second or no time. Where r²SCAN+rVV10 has a by-product leave within that second, its calculated exit is the further step, and gives no range. By our own criterion the inhibitor stays where a lone molecule takes the layer's form within 100 s at 100 Pa, and then can't return to the gas within a second. A form that loses an H to a metal, or an acidic one to a bare metallic nitride's N or a metal's adsorbed O (whose hop to the metal is assumed), stays instead unless it's over 0.2 eV uphill in free energy, with that H adsorbed or gone as H₂ at 0.1 Pa, and always where we lack the H's energy. The layer is then taken to be complete, unless heat removes one of its molecules, or takes one over the top of a scission on a metal (other than a β hydrogen's), within a second, which may only thin it, and the precursor then has no rate. Nor has it where a form that wouldn't last crosses such a top, or loses one of two fragments other than H, sooner than it returns to the gas. Otherwise, where no form stays the surface is taken to be clean, though a few molecules may still break there, and where only another form does, whose layer wasn't calculated, the precursor has no rate. A layer is full by our own cut-off on what a further molecule gains, and a missing molecule's site is as it was before the inhibitor came. Further bonds, cross-links and reactions of a molecule's leftover ligands are left out, and only a few sorts of loss were searched. A form that has given off a by-product is assumed not to return, though on a hydroxylated oxide it might, by taking a neighbouring OH's proton.", "the_inhibitor's_fate": {"Cu(111)": {"r²SCAN+rVV10": ["stays", "stays", "may decompose"], "rev-vdW-DF2": ["stays", "stays", "may decompose"], "optB88-vdW": ["stays", "stays", "thins or decomposes"]}, "SiOCH": {"r²SCAN+rVV10": ["reacts too slowly to stay", "reacts too slowly to stay", "reacts too slowly to stay"], "rev-vdW-DF2": ["reacts too slowly to stay", "reacts too slowly to stay", "reacts too slowly to stay"], "optB88-vdW": ["reacts too slowly to stay", "reacts too slowly to stay", "reacts too slowly to stay"], "HSE06-D3(BJ)": ["reacts too slowly to stay", "reacts too slowly to stay", "reacts too slowly to stay"], "ωB97M-V": ["reacts too slowly to stay", "reacts too slowly to stay", "reacts too slowly to stay"]}}, "log10_of_the_precursor's_uptake_on_Cu(111)_over_that_on_SiOCH": {"without the inhibitor": {"r²SCAN+rVV10": [0.0, 0.0, -0.3], "rev-vdW-DF2": ["-2.6 to -1.0", "-3.8 to -2.5", -4.5], "optB88-vdW": [-0.7, "-2.2 to -0.7", "-3.2 to -2.0"], "spread": [2.6, 3.8, 4.2]}}, "at_250_C": {"the inhibitor": "By r²SCAN+rVV10, on Cu(111) the inhibitor stays, and on SiOCH it reacts too slowly to stay. On Cu(111) heat breaks up a better-held molecule of the layer in very roughly 10^2 s (C₄H₉S* → C₄H₉* + S*, +1.4 eV), though its fragments lie so high, where its path ended, that they would nearly always rejoin. What that leaves can differ from the calculated gap.", "without the inhibitor": "By r²SCAN+rVV10, on Cu(111) the precursor is taken up by reacting (Ta(NtBu)(NMe₂)₃ → C₁₀H₂₆N₄Ta* + H*, by C–H scission), at about 10^4 s⁻¹. On Cu(111) that holds only if the H that it loses doesn't return. On SiOCH the precursor is taken up by reacting (O–H* + Ta(NtBu)(NMe₂)₃ → O–Ta(NtBu)(NMe₂)₂* + HNMe₂), at about 10^4 s⁻¹. On SiOCH DFT didn't search for a barrier on the way to that path's start, so the rate may be too high. Its calculated uptake is within tenfold on the two by r²SCAN+rVV10, but at least tenfold faster on SiOCH by rev-vdW-DF2, but left undecided between the two by optB88-vdW. It's over 1 s⁻¹ on both by all 3 methods."}}, "run_times": {"about": "Measured hours of all the calculations that this pair draws on, most of which other records share. A card is a GPU.", "programs": ["dft", "dft", "PET-MAD-S 1.6.0", "dft-python", "simple-dftd3 1.7"], "r²SCAN+rVV10": {"core_hours": 3621.58}, "rev-vdW-DF2": {"core_hours": 285.12}, "optB88-vdW": {"core_hours": 347.72}, "HSE06-D3(BJ)": {"core_hours": 9.95, "card_hours": 0.04}, "ωB97M-V": {"core_hours": 43.23, "card_hours": 0.08}, "searches, and other runs": {"core_hours": 1131.73, "card_hours": 0.3}}}